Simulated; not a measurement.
{"formula": "CrGaAl", "space_group": "P4_2/mmc", "property": "electric field gradients and quadrupole couplings", "method": {"name": "r²SCAN", "program": "dft", "known_error": "In our tests on 74 crystals, none a known magnet or with a U, 83 quadrupole couplings lay typically 10% from the measured ones, but small ones can be far off, and in four salts with nearly degenerate d orbitals Fe's Mössbauer splittings were mostly 1.6 to 3 times too large."}, "notes": ["The gradients are for atoms at rest. Vzz is the tensor's principal value of largest size. A coupling is the size of eQVzz/h, for the isotope's tabulated quadrupole moment Q (Stone, IAEA, INDC(NDS)-0833, 2021).", "The gradients are those of the magnetic state, whose order, uneven filling of the orbitals or slight distortion can give a site a gradient or an asymmetry that the structure's symmetry forbids. Where it makes a site's atoms differ, the largest is given. An NQR line leaves out the hyperfine field of that order, which would split it.", "The remaining notes are on the crystal's structure and ground state.", "r²SCAN puts the magnetic metals Cr, Fe and Co too low in energy beside many of their compounds, so one that has been made can seem unstable, most of all where that element is among its competing phases.", "r²SCAN can give a metal moments that are too large, or that the real one lacks, and can choose the wrong order.", "r²SCAN's large moments on Cr made several metals' volumes over 5% too large in our tests."], "caution": "Some of these results are doubtful; see the notes after them.", "values": {"sites": {"Cr": {"Vzz_1e21_V_per_m2": -3.27, "asymmetry": 0.0, "isotope": "53Cr", "quadrupole_coupling_size_MHz": 11.9, "highest_NQR_line_MHz": 5.94}, "Ga": {"Vzz_1e21_V_per_m2": 14.2, "asymmetry": 0.44, "isotope": "69Ga", "quadrupole_coupling_size_MHz": 58.7, "highest_NQR_line_MHz": 30.3}, "Al": {"Vzz_1e21_V_per_m2": 5.12, "asymmetry": 0.6, "Vzz_axis": "at right angles to c", "isotope": "27Al", "quadrupole_coupling_size_MHz": 18.2, "highest_NQR_line_MHz": 5.14}}}, "structure": {"cell": {"a": 4.391, "c": 5.343}, "sites": [["Cr", "2e", 0, 0, 0.25], ["Ga", "2c", 0, 0.5, 0], ["Al", "2d", 0, 0.5, 0.5]], "relaxed_in": "r²SCAN", "starting_structure": "a calculated one from the Alexandria database"}, "ground_state": {"method": "r²SCAN", "program": "dft", "energy_above_hull_meV_per_atom": 111, "magnetic_order": "antiferromagnetic"}, "notes_on_the_results": {"notes": ["By Löwdin's projections, Al's p orbital along the axis of Vzz holds 0.49 electrons, and the two across it 0.77 each on average. These counts move charge from anions to cations, so they compare only between sites with like neighbours, and to about 0.03 electron. In our tests such counts followed large changes of a gradient, but not always those of about 10%.", "At Cr and Ga, a coarser mesh of k-points may change the gradient by up to a quarter, or by 0.04 × 10²¹ V/m² where it is small."]}, "run_times": {"this_property": ["r²SCAN single point with electric field gradients, 2 runs (6 atoms, spin-polarised): 18 s (1,792 k-points) and 29 s (3,718 k-points) on 16 vCPUs (AMD EPYC).", "r²SCAN single point (6 atoms, 864 k-points, spin-polarised): 1.8 min on 4 vCPUs (Intel Xeon).", "Together these used 20 vCPU-minutes."]}}